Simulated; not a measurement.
{"formula": "Eu3WO6(BO3)", "space_group": "P6_3", "property": "band gap and magnetic moments under pressure", "method": {"name": "r²SCAN, from cells of slightly less and more volume with the shape and atoms relaxed, at 0 K", "program": "dft", "known_error": "In our tests of r²SCAN on nine mostly stiff crystals without moments, the gap's dE/d ln V was on average 1.0 eV from the measured one and its dE/dP 7 meV per GPa, though a soft crystal's error per GPa can be many times that, and those tests say nothing of a magnet's slopes."}, "notes": ["The slopes leave out spin–orbit coupling, which can change them.", "The remaining notes are on the crystal's structure and ground state.", "r²SCAN puts Eu's filled 4f levels too high, which narrows the gap of a compound of divalent Eu or closes it, and its volume can be 5% too small. It also binds trivalent Eu too weakly, by about 0.6 eV for each Eu atom beyond its usual error, in our test against measurement.", "Beside the open 4f shell of trivalent Ce, Eu or Yb, the gap in r²SCAN usually opens at the 4f levels, and was 4 to 8 times too narrow in our tests on five oxides.", "r²SCAN can choose the wrong magnetic order, or give one to a crystal that really has none."], "caution": "Some of these results are doubtful; see the notes after them.", "values": {"gap_slope_with_pressure_meV_per_GPa": null, "gap_slope_with_log_volume_eV": null, "least_direct_gap_slope_with_log_volume_eV": null, "log_moment_slope_with_log_volume": 0.01, "hydrostatic_bulk_modulus_GPa": 89.0}, "structure": {"cell": {"a": 8.576, "c": 5.391}, "sites": [["Eu", "6c", 0.087, 0.365, 0], ["W", "2b", "1/3", "2/3", 0.5245], ["B", "2a", 0, 0, 0.1513], ["O", "6c", 0.0494, 0.1793, 0.6441], ["O", "6c", 0.1431, 0.6293, 0.7533], ["O", "6c", 0.176, 0.693, 0.3026]], "relaxed_in": "r²SCAN", "starting_structure": "a calculated one from the Materials Project"}, "ground_state": {"method": "r²SCAN", "program": "dft", "energy_above_hull_meV_per_atom": 14, "band_gap_eV": 0.44, "band_gap_with_spin_orbit_eV": 0.42, "magnetic_order": "ferromagnetic", "kind_of_order_is_decided_in_this_method": false}, "notes_on_the_results": {"notes": ["With 2% less and more volume (steps of 0.02 in ln V), and the shape and atoms relaxed, in the same magnetic order, the pressure changes by +1.87 and −1.69 GPa, which is a bulk modulus of 89.0 GPa. Each 1% of volume changes a by 0.27% and c by 0.46%.", "The r²SCAN gap changes by +43 meV when squeezed and by −59 meV when stretched. Those make no single slope. The squeezed side alone gives a dE/d ln V of −2.14 eV and the stretched side −2.94, and neither counts as a result.", "The least direct gap changes by +37 meV when squeezed and by −46 meV when stretched. Those make no single slope. The squeezed side alone gives a dE/d ln V of −1.83 eV and the stretched side −2.29, and neither counts as a result.", "The integral of the spin density's size, which is 1.35 μB per atom, changes by −0.01% when squeezed and by +0.04% when stretched, so d ln m/d ln V is 0.01. The net moment doesn't change.", "The remaining notes are on the crystal's structure and ground state.", "Its Eu has a moment of about 6 μB, which marks it as trivalent, or nearly so. The real trivalent ion has no moment in its ground state, since its orbital moment, which is left out here, cancels its spin. r²SCAN also puts its one empty majority-spin 4f level at or just above the Fermi level, which closes any real gap or makes it far too narrow.", "The magnetic order is undecided, since the lowest states are too close to rank with confidence."]}, "run_times": {"this_property": ["r²SCAN relaxation in a fixed cell, 5 runs (28 atoms, 175 k-points, spin-polarised): from 32 s (1 step) to 2.4 min (8 steps) on 16 vCPUs (AMD EPYC), summing to 7.6 min.", "r²SCAN single point with band energies, 3 runs (28 atoms, 175 k-points, spin-polarised): from 38 s (bands at 31 k-points) to 51 s (bands at 30 k-points) on 16 vCPUs (AMD EPYC), summing to 2.2 min.", "Together these used 2.6 vCPU-hours."]}}